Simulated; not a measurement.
{"formula": "Ir", "space_group": "Fm-3m", "property": "relaxed structure and ground state", "method": {"name": "AM05", "program": "VASP 6.6.1", "in_general": "The crystal is relaxed with density functional theory in VASP, a plane-wave PAW code, using AM05, a GGA functional, with spin. DFT starts from a learned potential's guess (PET-MAD or PET-OMat) where that lies near the starting structure, and from the starting structure too where the guess goes far. A few collinear magnetic orders are tried wherever a moment survives, and the relaxation keeps the starting symmetry unless such an order lowers it. All this is at 0 K, for perfectly ordered crystals, without zero-point energy, spin–orbit coupling, a Hubbard U or long-range dispersion forces. VASP gives the energies, forces and stresses, and our own optimiser moves the atoms and the cell, with the stress corrected for the finite cutoff."}, "structure": {"cell": {"a": 3.819}, "sites": [["Ir", "4a", 0, 0, 0]], "relaxed_in": "AM05", "starting_structure": "a measured one from the Crystallography Open Database", "before_relaxation": {"space_group": "Fm-3m", "cell": {"a": 3.839}, "sites": [["Ir", "4a", 0, 0, 0]]}}, "values": {"volume_Å3_per_atom": 13.93, "density_g_per_cm3": 22.91, "formation_energy_eV_per_atom": 0.0, "band_gap_eV": 0.0, "magnetic_order": "none"}, "measured": ["Measured at an unlisted temperature: a = 3.839 Å (Wyckoff, Crystal Structures, volume 1, 1963; COD 9008470). The relaxed volume is 1.6% smaller."], "notes_on_the_results": {"notes": ["Relaxed Ir: space group Fm-3m, 1 atom in the primitive cell, 13.93 Å³ per atom, 22.91 g/cm³", "Neighbours: Ir has 12 Ir at 2.70 Å [cuboctahedron].", "Formation energy: 0.000 eV per atom, from fcc Ir (space group Fm-3m).", "Magnetism: no moments. No lower state came from starting with parallel or opposed spins.", "Band gap (AM05): none, so it is a metal. The density of states at the Fermi level, averaged over about 0.1 eV, is 0.91 per eV per atom."]}, "run_times": {"this_calculation": ["VASP, AM05 single point, 5 runs (light settings): from 6 s (1 atom, 14×14×14 k-mesh) to 25 s (2 atoms, 1,372 k-points, spin-polarised) on 16 vCPUs, summing to 70 s.", "The learned potential PET-OMat, finite-difference Hessian to precondition DFT's relaxation, 2 runs (1 atom): 8 to 9 s each on 4 vCPUs (AMD EPYC).", "VASP, AM05 relaxation, 2 runs (1 atom): 14 s (20×20×20 k-mesh, 2 steps) and 17 s (15×15×15 k-mesh, 3 steps) on 16 vCPUs (AMD EPYC).", "VASP, AM05 single point with band energies (1 atom, 15×15×15 k-mesh, bands at 232 k-points): 15 s on 16 vCPUs (AMD EPYC).", "Together these used 32 vCPU-minutes."]}}